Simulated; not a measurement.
{"formula": "Bi2In4S9", "space_group": "P-3c1", "property": "point defect", "of": {"defect": "F on S's site", "site": ["S", "12g", 0.0343, 0.3829, 0.919]}, "method": {"name": "HSE06 supercell at one k-point, with the atoms held where r²SCAN left them after a search in PBEsol, and corrected for its size", "program": "VASP 6.6.1, with our DFT code for the band gap and the permittivities, and pydefect 0.10.1 for the correction"}, "notes": ["Only the nearest neighbours are listed, so longer bonds may be left out.", "The remaining notes are on the crystal's structure and ground state.", "Without spin–orbit coupling, the gap in r²SCAN of a compound of Pb, Bi or Po can be far wider than the real one, as it is in PbTe and Bi₂Te₃.", "With spin–orbit coupling a gap in r²SCAN is usually too narrow, so it needn't be nearer the real one than the gap without."], "caution": "Some of these results are doubtful; see the notes after them.", "structure": {"cell": {"a": 6.765, "c": 18.208}, "sites": [["Bi", "4c", 0, 0, 0.146], ["In", "4d", "1/3", "2/3", 0.0199], ["In", "4d", "1/3", "2/3", 0.3154], ["S", "6f", 0.32, 0, 0.25], ["S", "12g", 0.0343, 0.3829, 0.919]], "relaxed_in": "r²SCAN", "starting_structure": "a calculated one from the Alexandria database"}, "values": {"host_band_gap_eV": 1.95, "stable_charges": [1, -1], "further_charges_may_be_stable": true, "transition_levels": [{"charges": "+1/-1", "above_valence_band_eV": 1.87, "below_conduction_band_eV": 0.08}]}, "ground_state": {"method": "r²SCAN", "program": "our DFT code", "energy_above_hull_meV_per_atom": 54, "magnetic_order": "none"}, "notes_on_the_results": {"notes": ["Charges from +1 to −1 were calculated, in a supercell of 90 atoms whose images lie 11.7 Å apart. There, at one mean-value k-point, away from Γ, VASP relaxed 13 defect structures with PBEsol, and then, with r²SCAN, the best at each charge that the defect held. A relaxation stops, often at its first step in the second functional, once it is predicted to gain under 4 meV more in the first or 8 meV in the second, and that gain is counted. One that runs out of steps may have up to 50 meV left. The size correction (after Kumagai and Oba) uses a static permittivity of 25 to 29 by axis. Of two sites it is on the one that is lowest at a charge of +1, by 0.32 eV in PBEsol. Its other charges were started only there, and on another site its levels may differ.", "VASP then ran HSE06 on four of the defect's structures and on the perfect cell, with the atoms held. Those are the states that were stable in r²SCAN or might become so, and the hybrid hasn't tested any other charge. The valence-band top is the perfect cell's highest level, moved by r²SCAN's step from its k-point to the true top, and the gap of 2.0 eV is HSE06's by our DFT code. These values leave out spin–orbit coupling, which narrows the ground state's gap by 0.22 eV.", "As the Fermi level rises through the gap, the defect's charge goes from +1 to −1. (+1/−1) lies 1.87 eV above the valence-band top and 0.08 eV below the conduction-band bottom. It takes more than one electron at once, but there the charge 0 lies 0.07 eV higher by a hydrogen-like estimate, so near that a negative U isn't shown.", "Counting from the valence-band top, the study from r²SCAN's energies, in the same gap, has (+1/−1) at 1.84 eV.", "At a charge of +1, it has 1 In at 2.18 Å and 1 Bi at 2.54 Å, where S had 3 In at 2.59 to 2.73 Å and 1 Bi at 2.75 Å (of which 2 In are now 3.13 to 3.35 Å away), and lies 0.5 Å off the site. At a charge of −1, it has 1 In at 2.12 Å and 1 Bi at 2.42 Å, where S had 3 In at 2.59 to 2.73 Å and 1 Bi at 2.75 Å (of which 2 In are now 3.15 to 3.26 Å away), and lies 0.7 Å off the site, and one Bi atom has moved 0.8 Å towards the defect's site.", "At a charge of −1 the extra electrons spread widely from each of the search's usual starting structures that settled in PBEsol, whose conduction band lies too low. So four distorted starting structures were relaxed again at a k-point where that band lies 0.21 eV higher. The lowest structure that kept those electrons localised was relaxed in r²SCAN at the usual k-point, and kept them there too.", "The level (+1/−1) lies so near the conduction-band bottom that the charge −1 may not be stable.", "The remaining notes are on the crystal's structure and ground state.", "Another structure of this formula, a measured one (COD 2107395) in space group P2_1/m, lies 48 meV per atom below the crystal.", "The ground state's band edges weren't searched for again with spin–orbit coupling, so its gap with that may be too wide."], "on_the_method": {"known_error": "Twenty donors' levels were 0.13 eV from measured ones on average, but the eight deeper than 0.1 eV were 0.3 off and the worst 1.2."}}, "run_times": {"this_property": ["Our DFT code, r²SCAN single point (30 atoms, 36 k-points): 20 s on 4 vCPUs (AMD EPYC).", "Our DFT code, HSE06 single point with band energies (30 atoms, 36 k-points, bands at 2 k-points): 3.6 min on 32 vCPUs (AMD EPYC).", "Our DFT code, r²SCAN single point with band energies (30 atoms, 36 k-points, bands at 4 k-points): 18 s on 16 vCPUs (AMD EPYC).", "Our DFT code, r²SCAN DFPT Γ-point phonons, permittivity and Born charges with their ground state (30 atoms, 36 k-points, further k-points of its own for the field's response): 2.3 min on 16 vCPUs (AMD EPYC).", "pydefect, finite-size charge corrections, 24 runs: 2 to 5 s each on 4 vCPUs (AMD EPYC), summing to 72 s.", "Its runs, timed or not, include those on the perfect crystal, and the semilocal search for the defect's structures."]}}